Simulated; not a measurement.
{"formula": "CaMgCu17", "space_group": "R3m", "property": "Bader charges", "method": {"name": "r²SCAN, with Bader's analysis of the density", "program": "our DFT code", "known_error": "In our tests on over 100 crystals, our DFT code's and VASP's mean charges of an element differed by 0.01 e in the median, and by about 0.3 e at most, in perchlorates, where our DFT code's match a calculation with all the electrons."}, "notes": ["Sites are numbered by element in the order of the structure's list, and are given only where an element's atoms differ by 0.05 e or more.", "A Bader charge is not an oxidation state: in a salt it's usually smaller, and in an alloy it also counts how the atoms share the space.", "Our own script averages the atoms' charges, and gives any maximum of the density on a bond between two like atoms of a non-metal or metalloid to those atoms.", "Electrons between the atoms, as in an electride, count as an atom's unless the density has a maximum there."], "values": {"mean_charges_e": {"Ca": 1.4, "Mg": 1.61, "Cu": -0.18}, "charges_of_unlike_sites_e": {"Cu1": -0.04, "Cu2": 0.01, "Cu3": -0.17, "Cu4": -0.24, "Cu5": -0.23, "Cu6": -0.18}, "mean_basin_volumes_Å3": {"Ca": 12.7, "Mg": 6.7, "Cu": 13.6}}, "structure": {"cell": {"a": 8.393, "c": 12.291}, "sites": [["Ca", "3a", 0, 0, 0.0007], ["Mg", "3a", 0, 0, 0.3167], ["Cu", "3a", 0, 0, 0.5567], ["Cu", "3a", 0, 0, 0.7524], ["Cu", "9b", 0.1678, 0.8322, 0.4925], ["Cu", "9b", 0.1686, 0.8314, 0.8375], ["Cu", "9b", 0.1701, 0.8299, 0.1451], ["Cu", "18c", 0.0368, 0.3669, 0.3249]], "relaxed_in": "r²SCAN", "starting_structure": "a calculated one from the Alexandria database"}, "ground_state": {"method": "r²SCAN", "program": "our DFT code", "energy_above_hull_meV_per_atom": 41, "magnetic_order": "none"}, "run_times": {"this_property": ["Our DFT code, r²SCAN single point with Bader charges (19 atoms, 400 k-points): 57 s on 16 vCPUs (Intel Xeon)."]}}